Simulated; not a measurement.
{"formula": "CaC2", "space_group": "I4/mmm", "property": "relaxed structure and ground state", "method": {"name": "MS2", "program": "VASP 6.6.1", "in_general": "The crystal is relaxed with density functional theory in VASP, a plane-wave PAW code, using MS2, a meta-GGA functional, with spin. DFT starts from a learned potential's guess (PET-MAD or PET-OMat) where that lies near the starting structure, and from the starting structure too where the guess goes far. A few collinear magnetic orders are tried wherever a moment survives, and the relaxation keeps the starting symmetry unless such an order lowers it. All this is at 0 K, for perfectly ordered crystals, without zero-point energy, spin–orbit coupling, a Hubbard U or long-range dispersion forces. VASP gives the energies, forces and stresses, and our own optimiser moves the atoms and the cell, with the stress corrected for the finite cutoff. In our tests, runs on one structure settled in states up to 0.17 eV per atom apart, and volumes were up to 8% too small."}, "structure": {"cell": {"a": 3.864, "c": 6.383}, "sites": [["Ca", "2a", 0, 0, 0], ["C", "4e", 0, 0, 0.4018]], "relaxed_in": "MS2", "starting_structure": "a calculated one from the Materials Project", "before_relaxation": {"space_group": "I4/mmm", "cell": {"a": 3.869, "c": 6.404}, "sites": [["Ca", "2a", 0, 0, 0], ["C", "4e", 0, 0, 0.4021]]}}, "values": {"volume_Å3_per_atom": 15.88, "density_g_per_cm3": 2.23, "formation_energy_eV_per_atom": -0.036, "band_gap_eV": 1.89, "least_direct_gap_eV": 2.93, "magnetic_order": "none"}, "notes_on_the_results": {"notes": ["Relaxed CaC₂: space group I4/mmm, 3 atoms in the primitive cell, 15.88 Å³ per atom, 2.23 g/cm³", "Neighbours: Ca has 10 C (2 at 2.56 and 8 at 2.80 Å). C has 1 C at 1.25 Å and 5 Ca (1 at 2.56 and 4 at 2.80 Å). The shortest Ca–Ca distance is 3.86 Å.", "Formation energy: −0.036 eV per atom, from fcc Ca (space group Fm-3m) and graphite (space group P6_3/mmc).", "Magnetism: no moments survive from a start with parallel spins.", "Band gap (MS2): 1.89 eV, indirect, from the zone-boundary point k = (0, 0, 1) to the zone-boundary point k = (0.5, 0.5, 0). The least direct gap is 2.93 eV, at a point near k = (0.5, 0.46, 0). Here k is in the reciprocal axes of the conventional cell."]}, "run_times": {"this_calculation": ["VASP, MS2 single point, 2 runs (3 atoms): 32 s (432 k-points) and 33 s (5×5×5 k-mesh, spin-polarised, light settings) on 4 vCPUs.", "The learned potential PET-OMat, finite-difference Hessian to precondition DFT's relaxation (3 atoms): 9 s on 4 vCPUs (AMD EPYC).", "VASP, MS2 relaxation (3 atoms, 5×5×5 k-mesh, 3 steps): 47 s on 4 vCPUs (AMD EPYC).", "VASP, MS2 single point with band energies (3 atoms, 200 k-points, bands at 130 k-points): 60 s on 4 vCPUs (AMD EPYC).", "Together these used 12 vCPU-minutes."]}}